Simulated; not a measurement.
{"formula": "Ti7MoN8", "space_group": "Fm-3m", "property": "surface energy and work function", "of": {"face": "(1 0 0)", "terminations": ["Ti4N4, with Ti3MoN4 at 2.12 Å beneath it as cut", "Ti3MoN4, with Ti4N4 at 2.12 Å beneath it as cut"]}, "method": {"name": "r²SCAN on a slab", "program": "dft", "known_error": "In our r²SCAN tests, work functions were 0.2 eV too low on average and up to 0.7 (37 faces of 16 crystals), and five elements' mean surface energies within 21% of measurement; compounds' are untested."}, "notes": ["The surface stress is rough: in our test on one face of a metal, it went from 0.8 to 1.9 N/m with the mesh and the thickness.", "The slab's two sides differ, so its energy and stress are their means, and any pair of numbers is in the order of the terminations.", "The slab is bare and stoichiometric. A learned potential (PET-OMat) chose its cut and starting positions, from which r²SCAN relaxed it, with its middle held. A reconstruction may have been missed, and no other thickness was tried."], "structure": {"cell": {"a": 8.484}, "sites": [["Ti", "4a", 0, 0, 0], ["Ti", "24d", 0, 0.25, 0.25], ["Mo", "4b", 0.5, 0.5, 0.5], ["N", "8c", 0.25, 0.25, 0.25], ["N", "24e", 0.2448, 0, 0]], "relaxed_in": "r²SCAN", "starting_structure": "an ordered model of a disordered alloy, made by putting other elements into a structure from the Materials Project or the Crystallography Open Database and relaxing it with the learned potential PET-OMat", "slab": {"atoms": 48, "thickness_A": 12.7, "surface_cell": {"a": 6.0, "b": 6.0, "gamma": 90.0}}}, "values": {"mean_surface_energy_J_per_m2": 1.42, "work_function_eV": [2.9, 2.89], "mean_tensile_surface_stress_averaged_over_directions_N_per_m": 4.8, "outer_atoms_move_out_from_slab_middle_A": [{"N": {"least": 0.02, "greatest": 0.19}, "Ti": -0.12}, {"Ti": -0.1, "Mo": -0.17, "N": 0.08}]}, "ground_state": {"method": "r²SCAN", "program": "dft", "energy_above_hull_meV_per_atom": 29, "magnetic_order": "none"}, "notes_on_the_results": {"notes": ["The cut breaks 33.3 Ti–Ti (3.00 Å), 19.5 Ti–N (2.08 to 2.12 Å), 11.1 Ti–Mo (3.00 Å) and 2.8 Mo–N (2.16 Å) bonds per nm², for the two new faces together."]}, "run_times": {"this_property": ["The learned potential PET-OMat, first guess at the structure, which DFT may not use (16 atoms): 12 s on 4 vCPUs (AMD EPYC).", "The learned potential PET-OMat, screening and relaxations of candidate slabs, 4 runs: from 45 s (at most 112 atoms, 1 face) to 96 s (at most 200 atoms, 1 face) on 16 vCPUs, summing to 4.6 min.", "r²SCAN relaxation in a fixed cell, 4 runs (cell with vacuum): from 27 s (48 atoms, 49 k-points, 6 steps) to 1.7 min (48 atoms, 49 k-points, 8 steps) on 16 vCPUs (AMD EPYC), summing to 4.4 min.", "r²SCAN single point, 5 runs: from 24 s (16 atoms, 1,600 k-points) to 93 s (48 atoms, 100 k-points, cell with vacuum) on 16 vCPUs (AMD EPYC), summing to 4.4 min.", "r²SCAN single point, 2 runs (16 atoms): 2.1 min (1,400 k-points) and 2.5 min (1,540 k-points) on 4 vCPUs.", "Together these used 3.9 vCPU-hours.", "These runs were for 4 cuts of its faces together."]}}